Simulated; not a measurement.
{"what": "Decomposition of ZrCl4 in the gas", "formula": "ZrCl4", "about": "The first step by which one uncharged molecule falls into two, in the gas, which competes with atomic layer deposition. Routes of several steps, chains of radicals, reactions between molecules and those on surfaces weren't searched, and any of them can be far faster. The molecule is a precursor, a co-reactant or a possible by-product of a cycle that deposits a conductor, and may never have been made. Formulas show which atoms are joined, and no multiple bonds.", "method": {"program": "The DFT code, in Gaussian basis sets, with all electrons and scalar relativity (X2C), but for the values that are marked as in plane waves.", "search": "The learned potential OrbMol-v2 searched each species' shapes, conformers and spins. It also ranked the breaking of every bond outside a ring, and the usual eliminations, in which an atom or group moves through a ring of up to six to another that then leaves. It sought the saddles of up to six with low products. DFT followed the loss of each ligand from a metal, and what the potential found likeliest of the rest. Retro-ene steps, those that break two bonds of a ring, and most within one alkyl group weren't searched.", "structures": "The lowest few forms of each low spin, and the saddles, were relaxed in PBE0-D3(BJ), which also gave the harmonic vibrations. That used x2c-TZVPPall on C and H, and the energies' basis on other atoms.", "energies": "Single points on those structures, each with a search for lower electronic states, in x2c-TZVPPall (quadruple zeta from K on) with added diffuse functions, and with no counterpoise correction. Open shells are unrestricted, and so is a singlet where that lowers it. Each species has the spin that is lowest in ωB97M-V, which is the main method, and a saddle has the molecule's. ωB97M(2) is a double hybrid, which can fail badly for a partly filled d shell.", "CCSD(T)": "On restricted Hartree–Fock orbitals, in x2c-TZVPPall, plus MP2's change on going to x2c-QZVPPall with added diffuse functions. Hf to Hg instead have cc-pwCVTZ-PP and cc-pwCVQZ-PP, with core potentials. The valence is correlated, with any shells just under it. It isn't extrapolated to a complete basis.", "plane_waves": "Four functionals that are used on metals' surfaces are shown for comparison, and enter no rate. They are PAW single points on the same structures and spins, with 10 Å or more between periodic images, and cutoffs centred on 510 or 570 eV. RPBE has no dispersion, and optB88-vdW is close kin to rev-vdW-DF2, so their agreement shows little.", "thermal_terms": "An ideal gas of rigid rotors with unscaled harmonic vibrations, in one conformer. The entropy of modes under about 100 cm⁻¹ is damped by Grimme's formula. All the methods share these terms, and the spin–orbit shift.", "charges_and_bond_orders": "Intrinsic charges come from the DFT code's own form of intrinsic atomic orbitals, and bond orders are Wiberg–Mayer indices in similar orbitals.", "rates": "A channel with a saddle has transition-state theory's rate, with no tunnelling. One without is a rough ceiling, as no path was calculated: the equilibrium constant, times the rate at which its products would rejoin at every collision of hard spheres 5 Å across. That ceiling and kT/h cap every channel. A barrier to rejoining, a change of spin or the need to line up can make the real rate lower by powers of ten. Each is then slowed to 100 Pa of N2 by Lindemann and Hinshelwood's formula, with strong collisions and harmonic states. They're forward rates alone, and an error of 10 kJ/mol changes one 8-fold at 300 °C. The shared entropies' error can be tenfold too, and isn't in the spread."}, "check_against_measurements": "On 30 measured transition metals' bond enthalpies (nearly all to F, Cl or methyl, and none of them to Zr or Hf), ωB97M-V is off by a mean of 18 kJ/mol (4.8%), and passes the marks that were set beforehand. On 19 measured enthalpies of splitting dimers (halides of Li, Na, K, Al, Ga, In, Sn and Fe, and Al2Me6), ωB97M-V is off by a mean of 5 kJ/mol (3.1%), and passes the marks that were set beforehand. Its cases on iron's chlorides hadn't all given a value. Those had too few cases like this molecule's fastest channel to check it. Against 5 measured rates of silanes' and aluminium alkyls' eliminations at high pressure, the rates were off by a mean factor of 18.1 in ωB97M-V, 19.8 in PBE0-D3(BJ) and 86.0 in r²SCAN-D4. As free-energy barriers, in ωB97M-V, 8 differences between them of over 0.2 eV (0.68 on average) were 29% off, and 100% had the right sign. So ωB97M-V missed our pass mark (tenfold, with differences under 50% off and 85% right in sign). No transition metal's rate was checked, nor the slowing at low pressure.", "searched": {"starts_of_the_molecule": 20, "channels_ranked_by_the_learned_potential": 2, "saddles_sought": 0, "saddles_that_it_found": 0}, "channels": [{"reaction": "ZrCl4 → ZrCl3 + Cl", "how": "a ligand leaves the metal", "products_less_the_molecule": {"enthalpy_at_298_K_kJ_per_mol": {"ωB97M-V": 473.1, "PBE0-D3(BJ)": 473.3, "r²SCAN-D4": 481.3, "ωB97M(2)": 473.0, "CCSD(T)": 469.7}, "agreement": "They agree on its sign, and span 12 kJ/mol, or 2% of ωB97M-V's.", "the_same_in_plane_waves": {"rev-vdW-DF2": 484.8, "r²SCAN+rVV10": 482.3, "optB88-vdW": 481.2, "RPBE": 454.7}, "spin–orbit_shift_within_those_kJ_per_mol (self-consistent two-component PBE0's)": -3.8, "PBE0-D3(BJ)_entropy_at_298_K_and_1_bar_J_per_mol_K": 144}, "ceiling_on_the_forward_rate_at_300_°C": {"log10_per_s_in_100_Pa_of_N2": {"ωB97M-V": -26.0, "PBE0-D3(BJ)": -26.1, "r²SCAN-D4": -26.8, "ωB97M(2)": -26.0, "CCSD(T)": -25.7}, "in_ωB97M-V": {"at_high_pressure": {"log10_per_s": -25.8, "Arrhenius_energy_kJ_per_mol": 471, "log10_of_the_prefactor_per_s": 17.1}, "log10_of_the_share_of_10_Pa_of_this_reactant_that_this_step_alone_would_split_at_equilibrium": -15.8}}}], "oligomers": {"Zr2Cl8 → 2 ZrCl4": {"enthalpy_at_298_K_kJ_per_mol": {"ωB97M-V": 42.4, "PBE0-D3(BJ)": 39.1, "r²SCAN-D4": 35.3, "ωB97M(2)": 45.3, "CCSD(T)": 43.0}, "agreement": "They agree on its sign, and span 10 kJ/mol, or 24% of ωB97M-V's.", "the_same_in_plane_waves": {"rev-vdW-DF2": 27.3, "r²SCAN+rVV10": 40.0, "optB88-vdW": 33.1, "RPBE": -22.5}, "spin–orbit_shift_within_those_kJ_per_mol (self-consistent two-component PBE0's)": -0.1, "PBE0-D3(BJ)_entropy_at_298_K_and_1_bar_J_per_mol_K": 151}, "log10_of_the_share_of_formula_units_that_are_single_in_10_Pa": {"100 °C": {"ωB97M-V": 0.0, "PBE0-D3(BJ)": 0.0, "r²SCAN-D4": 0.0, "ωB97M(2)": 0.0, "CCSD(T)": 0.0}, "200 °C": {"ωB97M-V": 0.0, "PBE0-D3(BJ)": 0.0, "r²SCAN-D4": 0.0, "ωB97M(2)": 0.0, "CCSD(T)": 0.0}, "300 °C": {"ωB97M-V": 0.0, "PBE0-D3(BJ)": 0.0, "r²SCAN-D4": 0.0, "ωB97M(2)": 0.0, "CCSD(T)": 0.0}, "400 °C": {"ωB97M-V": 0.0, "PBE0-D3(BJ)": 0.0, "r²SCAN-D4": 0.0, "ωB97M(2)": 0.0, "CCSD(T)": 0.0}}}, "these_channels_together": {"conditions": "10 Pa of the vapour in 100 Pa of N2. In ωB97M-V at 300 °C the fastest is ZrCl4 → ZrCl3 + Cl, which has only a ceiling. Each channel is weighted by the share of the formula units that are in its reactant.", "fastest_of_them_at_300_°C": "the same in every method", "log10_of_the_ceiling_on_the_forward_rate_per_s": {"100 °C": {"ωB97M-V": -48.9, "PBE0-D3(BJ)": -48.9, "r²SCAN-D4": -50.0, "ωB97M(2)": -48.8, "CCSD(T)": -48.4}, "200 °C": {"ωB97M-V": -35.0, "PBE0-D3(BJ)": -35.0, "r²SCAN-D4": -35.9, "ωB97M(2)": -35.0, "CCSD(T)": -34.6}, "300 °C": {"ωB97M-V": -26.0, "PBE0-D3(BJ)": -26.1, "r²SCAN-D4": -26.8, "ωB97M(2)": -26.0, "CCSD(T)": -25.7}, "400 °C": {"ωB97M-V": -19.9, "PBE0-D3(BJ)": -19.9, "r²SCAN-D4": -20.5, "ωB97M(2)": -19.9, "CCSD(T)": -19.7}}, "spread_across_methods_in_powers_of_ten": {"100 °C": 1.6, "200 °C": 1.3, "300 °C": 1.0, "400 °C": 0.8}, "°C_at_which_the_ceiling_on_the_forward_rate_reaches_0.01_per_s": {"ωB97M-V": "over 800", "PBE0-D3(BJ)": "over 800", "r²SCAN-D4": "over 800", "ωB97M(2)": "over 800", "CCSD(T)": "over 800"}, "°C_at_which_ZrCl4 → ZrCl3 + Cl_alone_would_split_1%_of_10_Pa_of_its_reactant_at_equilibrium": {"ωB97M-V": "over 800", "PBE0-D3(BJ)": "over 800", "r²SCAN-D4": "over 800", "ωB97M(2)": "over 800", "CCSD(T)": "over 800"}}, "species": [{"species": "ZrCl4", "spin_in_ωB97M-V": "singlet", "in_PBE0-D3(BJ)": {"ligands": [{"ligand": "Cl", "count": 4, "distances_Å": {"Zr–Cl": [2.316]}, "summed_bond_order": 1.06, "intrinsic_charge_e": -0.32}], "centre's_charge_e": {"intrinsic": 1.26, "Bader": 2.37}, "dipole_moment_D": 0.0, "highest_filled_level_eV": -9.71, "orbital_gap_eV": 7.02, "zero_point_energy_kJ_per_mol": 13.0, "entropy_at_298_K_J_per_mol_K": 363, "atoms_Å": "Zr 0.000 0.000 0.000; Cl 2.205 -0.530 0.469; Cl -0.356 -0.135 -2.285; Cl -0.447 2.153 0.728; Cl -1.398 -1.490 1.091"}}, {"species": "Zr2Cl8", "spin_in_ωB97M-V": "singlet", "in_PBE0-D3(BJ)": {"ligands": [{"ligand": "Cl", "count": 6, "distances_Å": {"Zr–Cl": [2.322]}, "summed_bond_order": 1.07, "intrinsic_charge_e": -0.3}, {"ligand": "Cl, bridging", "count": 2, "distances_Å": {"Zr–Cl": [2.485, 2.679]}, "summed_bond_order": 0.99, "intrinsic_charge_e": -0.34}], "distances_from_the_first_centre_to_the_others_Å": [4.05], "first_centre's_charge_e": {"intrinsic": 1.24, "Bader": 2.39}, "atoms_Å": "Zr 0.000 0.000 0.000; Cl 1.387 0.813 1.675; Cl -1.681 -0.954 1.273; Cl -0.188 2.305 -0.910; Cl 1.391 -1.571 -0.976; Zr -1.747 1.989 -3.065; Cl -0.012 2.878 -4.312; Cl -3.111 1.171 -4.757; Cl -1.615 -0.304 -2.116; Cl -3.127 3.611 -2.159"}}, {"species": "ZrCl3", "spin_in_ωB97M-V": "doublet", "spins_relaxed_in_DFT": ["doublet"], "in_PBE0-D3(BJ)": {"ligands": [{"ligand": "Cl", "count": 3, "distances_Å": {"Zr–Cl": [2.327]}, "summed_bond_order": 1.03, "intrinsic_charge_e": -0.36}], "centre's_charge_e": {"intrinsic": 1.07, "Bader": 1.92}, "atoms_Å": "Zr 0.000 0.000 0.000; Cl 2.218 -0.602 -0.360; Cl -0.614 2.244 -0.022; Cl -1.606 -1.640 0.380"}}, {"species": "Cl", "spin_in_ωB97M-V": "doublet"}], "relaxed_again_in_plane_waves": {"method": "From the same search, relaxed in rev-vdW-DF2 with the spin held, and with vibrations by finite differences. Its entropy is harmonic, at 1 bar, with softer modes raised to 50 cm⁻¹.", "species": [{"species": "ZrCl4", "in_rev-vdW-DF2": {"spin": "singlet", "entropy_at_298_K_J_per_mol_K": 371, "wavenumbers_cm⁻¹_(imaginary_as_negative)": "95 95 102 102 102 363 413 413 413"}}, {"species": "Zr2Cl8", "in_rev-vdW-DF2": {"spin": "singlet", "entropy_at_298_K_J_per_mol_K": 600, "wavenumbers_cm⁻¹_(imaginary_as_negative)": "10 18 35 51 70 83 84 98 109 116 116 122 130 140 207 214 295 298 376 384 390 400 409 414"}}]}, "run_times": ["search over shapes, conformers and spins, with the learned potential OrbMol-v2, 3 runs (4 to 10 atoms): 26 to 93 s each on 4 vCPUs (AMD EPYC, Intel Xeon).", "rev-vdW-DF2 relaxations and vibrations in plane waves, in the DFT code, 2 runs (5 to 10 atoms): 1,026 to 4,618 s each on 8 vCPUs (Intel Xeon).", "single points in four functionals in plane waves, in the DFT code, 5 runs (1 to 10 atoms): 67 to 346 s each on 8 vCPUs (AMD EPYC, Intel Xeon).", "PBE0-D3(BJ) relaxations and vibrations, in the DFT code, 3 runs (1 to 5 atoms): 5 to 507 s each on 4 vCPUs (AMD EPYC, Intel Xeon).", "single points in four functionals, with PBE0's charges and bond orders, in the DFT code, 3 runs (1 to 5 atoms): 4 to 58 s each on 4 vCPUs (AMD EPYC).", "survey of the ways to fall apart, with the learned potential OrbMol-v2 (5 atoms): 20 s on 4 vCPUs (AMD EPYC).", "PBE0 single points without and with spin–orbit coupling, in the DFT code, 3 runs (2 to 5 atoms): 3 to 27 s each on 4 vCPUs (AMD EPYC).", "CCSD(T) in a triple-zeta basis, and MP2 in a quadruple-zeta one, in the DFT code, 2 runs (4 to 5 atoms): 39 to 110 s each on 8 vCPUs (AMD EPYC).", "PBE0-D3(BJ) relaxations and vibrations, in the DFT code (10 atoms): 1,614 s on 8 vCPUs (AMD EPYC).", "single points in four functionals, with PBE0's charges and bond orders, in the DFT code (10 atoms): 131 s on 8 vCPUs (AMD EPYC).", "PBE0 single points without and with spin–orbit coupling, in the DFT code (10 atoms): 30 s on 8 vCPUs (AMD EPYC).", "CCSD(T) in a triple-zeta basis, and MP2 in a quadruple-zeta one, in the DFT code (10 atoms): 1,473 s on 32 vCPUs (Intel Xeon).", "single points in four functionals in plane waves, in the DFT code, in which at least one calculation stopped for want of memory (10 atoms): 311 s on 8 vCPUs (Intel Xeon).", "single points in four functionals in plane waves, in the DFT code (10 atoms): 131 s on 16 vCPUs (AMD EPYC).", "CCSD(T) in a triple-zeta basis, and MP2 in a quadruple-zeta one, in the DFT code (1 atoms): 3 s on 4 vCPUs (AMD EPYC)."]}